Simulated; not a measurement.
{"material": "amorphous SiO₂/largely crystalline HfO₂ with an oxide layer of 75% Ge and 25% Th", "family": "dipole layers between amorphous silica and largely crystalline hafnia", "design": {"dopant": "Ge", "codopant": "Th", "share": 25}, "added_cations_1e14_per_cm2": {"Ge": 5.44, "Th": 1.81}, "method": "Learned potentials made this structure. NEP89 quenched the two films, and PET-MAD relaxed them, and then, with every mass set to 25 u, melted the middle of the stack at 5000 K, held it at 3200 K for 4.5 ps, cooled it to 1400 K in 9 ps and then to 100 K, and relaxed it. r²SCAN at 500 eV (PAW, Γ point, dipole correction) then relaxed it for up to 12 steps, towards 0.12 eV/Å. Atoms tagged 0 stayed where the potentials put them, and those tagged 2 moved as one body. The undoped stacks' and crystalline oxides' values were calculated beforehand in the DFT code, with the same PAW files. A threshold shift is the vacuum step of a blank, which is the same stack with a layer of HfO₂, less this stack's.", "check_against_measurements": "This method missed its check: for six elements, differences between mean shifts were 0.32 V off, where 0.25 was allowed and predicting no change gives 0.44. That supports a large change's direction, and not its size. The other quantities are unchecked. No measured shift was compared for Ge. No measured shift was compared for Th.", "limits": "There is no silicon channel, gate metal or fixed charge, and the layer was put at the interface by hand. The potentials have no explicit long-range electrostatics. PET-MAD's energies favour large dipoles more than r²SCAN's do, so it probably exaggerates differences between layers. The slab's free faces can set its gap. The melt's height is fixed by an assumed volume for each oxide, which the added thickness mostly repeats.", "note": "This is one small glass. Its step scatters from glass to glass by 0.6 to 1.2 V, depending on the layer, so only the mean of many is a prediction. A state's shares are as the DFT code divides it among the atoms, and another division would give other shares.", "zero_of_the_shifts": "The blank only adds HfO₂ to HfO₂, which should shift nothing, yet its vacuum step lies 0.26 ± 0.05 V from that of the stack with no layer, for an unknown cause. So the zero of these shifts is unsure by about that much, and those from the blank were mostly more negative than the measured ones. This layer's mean shift is negative from the blank and positive from the stack with no layer, so the calculation doesn't show which way it moves a threshold.", "threshold_shift_of_all_cells_V": {"mean": -0.106, "standard_error": 0.07, "cells": 124, "mean_from_the_stack_with_no_layer": 0.166}, "r2SCAN": {"vacuum_step_hafnia_less_silica_eV": 0.103, "slab_gap_eV": 1.499, "highest_filled_state_shares": {"O": 0.95, "Si": 0.0, "Hf": 0.05, "Ge": 0.0, "Th": 0.0}, "lowest_empty_state_shares": {"O": 0.53, "Si": 0.06, "Hf": 0.0, "Ge": 0.4, "Th": 0.01}, "threshold_shift_V": -1.927, "largest_force_left_eV_per_angstrom": 0.688, "dopants": {"Ge": {"effective_coordination_number": 4.0, "oxygen_bond_angstrom": 1.761, "share_of_its_oxygens_on_Si": 0.33, "share_of_its_oxygens_on_Hf": 0.58}, "Th": {"effective_coordination_number": 4.56, "oxygen_bond_angstrom": 2.257, "share_of_its_oxygens_on_Si": 0.4, "share_of_its_oxygens_on_Hf": 0.5}}, "Si_O_Si_bridges": 39, "oxygens_on_one_Si": 18, "O_O_bonds": 0}, "structure_from_the_learned_potentials": {"cell_angstrom": [10.5, 10.5, 29.0], "elements": "O Si O O O O O O Si Si O O O Si O O O Si O O Si O O O Si Si O Si Si Si Si O O O O O O Si Si O Si O Si O O O O O Si Si O O O Si O O O Si O O Si O Si O O Si Si O O O O O Hf O O O Hf O O O O O O O O O Hf O Hf O O O O O O O Hf O O O O O Hf O Hf O O O Hf O Hf Hf Hf O O O Hf O Hf Hf O O O Hf Hf O Hf O Hf O O Hf O O O Hf O Hf Hf Hf O Hf O O O O O O O O O Ge O O O Ge O O Ge O Th Ge O O Th Ge O Ge", "tags": "110000110001111101010001101100011000100010010101110001001001010101101000212111222211222212122122111221111212222212121111211221222122111112122111111111111111111111111111", "positions_angstrom": [[0.623, 6.082, 11.108], [0.746, 1.203, 9.278], [7.84, 9.416, 5.585], [8.157, 5.403, 7.374], [1.144, 0.239, 5.832], [3.814, 4.537, 5.572], [6.781, 8.879, 10.37], [6.65, 0.943, 9.692], [5.002, 1.686, 6.107], [2.759, 5.348, 6.535], [5.724, 2.92, 5.361], [9.227, 5.283, 9.603], [4.413, 10.061, 9.813], [3.111, 10.229, 10.812], [5.17, 4.41, 12.325], [4.929, 9.468, 12.798], [7.448, 3.324, 8.882], [9.718, 6.608, 10.457], [1.737, 1.59, 7.954], [2.754, 8.792, 11.453], [8.158, 5.497, 5.746], [0.932, 2.723, 5.634], [3.029, 6.828, 5.953], [10.038, 8.099, 9.825], [7.816, 8.582, 11.676], [9.995, 9.21, 8.637], [7.143, 8.396, 13.144], [1.815, 5.326, 11.968], [6.322, 9.556, 6.151], [4.019, 7.942, 6.569], [8.679, 4.283, 8.424], [5.108, 5.618, 9.974], [8.521, 7.094, 11.447], [1.177, 5.092, 6.434], [6.14, 9.698, 7.769], [0.122, 8.522, 5.589], [6.453, 9.184, 19.306], [4.744, 5.787, 8.431], [5.435, 4.437, 5.816], [9.903, 0.354, 8.687], [3.935, 0.902, 16.358], [5.652, 0.36, 5.49], [0.051, 3.935, 6.211], [5.978, 1.613, 12.672], [9.838, 3.474, 7.606], [5.016, 3.05, 9.996], [8.956, 8.503, 7.625], [2.597, 6.556, 12.739], [1.675, 9.302, 15.552], [6.14, 2.347, 9.041], [4.578, 7.365, 8.005], [5.369, 8.294, 5.737], [9.338, 4.465, 5.258], [7.877, 6.006, 15.248], [8.583, 6.984, 5.346], [2.973, 9.179, 6.478], [0.03, 2.103, 10.414], [1.333, 9.26, 6.435], [5.412, 1.902, 7.652], [2.911, 4.531, 11.024], [9.041, 8.372, 6.003], [3.348, 0.904, 11.966], [1.845, 1.586, 6.334], [8.546, 7.448, 15.362], [5.596, 4.886, 7.378], [4.513, 4.351, 10.851], [5.994, 9.944, 9.414], [3.397, 1.702, 5.924], [1.744, 8.128, 16.728], [3.217, 5.222, 8.117], [0.969, 8.95, 7.992], [6.674, 5.241, 5.117], [6.552, 7.71, 23.457], [8.523, 7.638, 18.225], [0.008, 5.971, 23.83], [3.856, 6.202, 15.833], [5.325, 4.355, 19.723], [1.522, 3.309, 19.394], [2.45, 9.467, 23.877], [5.255, 9.459, 23.826], [2.768, 4.212, 22.053], [0.049, 4.223, 21.867], [8.232, 10.01, 16.997], [1.269, 5.489, 15.696], [2.451, 5.962, 23.871], [8.024, 0.713, 22.066], [6.55, 0.71, 23.453], [7.696, 9.464, 23.883], [0.612, 5.023, 19.563], [0.055, 0.714, 21.87], [4.773, 4.34, 17.858], [0.0, 2.475, 23.821], [2.774, 0.712, 22.062], [7.254, 5.465, 16.716], [5.305, 7.704, 21.868], [8.027, 7.717, 22.072], [9.575, 1.143, 15.949], [1.123, 4.308, 12.995], [4.718, 0.322, 17.659], [5.298, 4.209, 21.86], [2.444, 2.466, 23.872], [3.971, 7.782, 18.177], [5.248, 0.654, 19.612], [9.104, 9.786, 19.978], [2.726, 9.328, 18.445], [0.057, 7.728, 21.877], [1.154, 9.066, 19.504], [8.021, 4.218, 22.06], [3.889, 5.961, 22.344], [7.692, 2.464, 23.872], [9.139, 5.967, 22.356], [1.301, 4.216, 23.45], [0.214, 4.108, 14.754], [5.304, 0.706, 21.865], [1.889, 5.991, 18.395], [5.254, 5.955, 23.822], [5.133, 7.627, 19.727], [8.246, 0.428, 14.491], [5.371, 4.847, 16.106], [8.256, 5.76, 18.628], [5.249, 2.462, 23.819], [5.7, 8.703, 15.438], [9.385, 5.907, 20.299], [1.306, 7.717, 23.46], [1.301, 0.716, 23.455], [4.04, 9.474, 20.188], [3.89, 9.463, 22.349], [7.696, 5.96, 23.881], [9.134, 2.467, 22.347], [4.512, 2.473, 20.135], [0.006, 9.475, 23.841], [3.885, 2.463, 22.342], [4.464, 0.806, 14.859], [3.379, 2.364, 16.688], [0.09, 0.892, 17.871], [0.338, 0.357, 19.779], [10.034, 2.196, 14.08], [6.546, 4.211, 23.448], [7.576, 9.154, 15.133], [9.143, 9.467, 22.361], [2.775, 7.715, 22.065], [1.704, 2.265, 17.787], [7.046, 1.188, 19.235], [9.887, 4.69, 18.114], [0.285, 10.014, 15.318], [0.572, 2.719, 16.193], [5.742, 3.39, 14.838], [8.774, 9.894, 11.734], [2.596, 10.379, 16.46], [2.346, 0.785, 19.065], [7.846, 3.353, 12.518], [1.498, 8.194, 12.62], [8.425, 2.342, 17.11], [6.388, 6.008, 14.512], [9.434, 2.215, 20.087], [4.634, 0.609, 13.129], [8.93, 4.926, 14.721], [1.781, 0.218, 10.046], [6.258, 3.292, 13.182], [7.302, 3.884, 19.21], [9.082, 1.526, 12.238], [8.087, 9.263, 18.613], [6.471, 6.174, 19.538], [2.531, 8.765, 14.286], [4.759, 7.614, 13.84], [8.215, 2.419, 18.825], [4.071, 5.894, 20.289], [2.295, 6.396, 16.758]]}, "structure_after_r2SCAN": {"cell_angstrom": [10.5, 10.5, 29.0], "elements": "O Si O O O O O O Si Si O O O Si O O O Si O O Si O O O Si Si O Si Si Si Si O O O O O O Si Si O Si O Si O O O O O Si Si O O O Si O O O Si O O Si O Si O O Si Si O O O O O Hf O O O Hf O O O O O O O O O Hf O Hf O O O O O O O Hf O O O O O Hf O Hf O O O Hf O Hf Hf Hf O O O Hf O Hf Hf O O O Hf Hf O Hf O Hf O O Hf O O O Hf O Hf Hf Hf O Hf O O O O O O O O O Ge O O O Ge O O Ge O Th Ge O O Th Ge O Ge", "tags": "110000110001111101010001101100011000100010010101110001001001010101101000212111222211222212122122111221111212222212121111211221222122111112122111111111111111111111111111", "positions_angstrom": [[0.709, 6.283, 11.352], [0.705, 1.272, 9.226], [7.84, 9.416, 5.585], [8.157, 5.403, 7.374], [1.144, 0.239, 5.832], [3.814, 4.537, 5.572], [6.715, 8.81, 10.268], [6.69, 0.892, 9.656], [5.002, 1.686, 6.107], [2.759, 5.348, 6.535], [5.724, 2.92, 5.361], [9.391, 5.244, 9.601], [4.367, 10.06, 9.76], [2.996, 10.126, 10.648], [4.952, 4.092, 12.245], [4.526, 8.884, 12.522], [7.448, 3.324, 8.882], [9.726, 6.608, 10.423], [1.737, 1.59, 7.954], [2.429, 8.574, 10.824], [8.158, 5.497, 5.746], [0.932, 2.723, 5.634], [3.029, 6.828, 5.953], [10.122, 8.034, 9.784], [7.791, 8.532, 11.504], [9.995, 9.21, 8.637], [7.077, 8.387, 12.935], [1.902, 5.035, 11.793], [6.322, 9.556, 6.151], [4.019, 7.942, 6.569], [8.679, 4.283, 8.424], [5.082, 5.539, 9.981], [8.462, 7.011, 11.327], [1.177, 5.092, 6.434], [6.14, 9.698, 7.769], [0.122, 8.522, 5.589], [6.46, 8.688, 18.982], [4.744, 5.787, 8.431], [5.435, 4.437, 5.816], [9.903, 0.354, 8.687], [3.949, 0.32, 16.046], [5.652, 0.36, 5.49], [0.051, 3.935, 6.211], [5.804, 1.176, 12.353], [9.838, 3.474, 7.606], [5.008, 2.931, 9.913], [8.956, 8.503, 7.625], [2.895, 6.233, 12.402], [1.438, 8.809, 15.253], [6.184, 2.293, 9.006], [4.578, 7.365, 8.005], [5.369, 8.294, 5.737], [9.338, 4.465, 5.258], [8.115, 5.644, 14.878], [8.583, 6.984, 5.346], [2.973, 9.179, 6.478], [0.001, 2.222, 10.303], [1.333, 9.26, 6.435], [5.412, 1.902, 7.652], [2.824, 4.323, 10.683], [9.041, 8.372, 6.003], [3.143, 0.493, 12.032], [1.845, 1.586, 6.334], [8.721, 7.12, 14.847], [5.596, 4.886, 7.378], [4.456, 4.197, 10.717], [5.962, 9.936, 9.371], [3.397, 1.702, 5.924], [1.765, 7.632, 16.34], [3.217, 5.222, 8.117], [0.969, 8.95, 7.992], [6.674, 5.241, 5.117], [6.627, 7.203, 23.089], [8.588, 7.223, 17.819], [0.083, 5.465, 23.462], [4.189, 5.823, 15.52], [5.384, 3.848, 19.373], [1.584, 2.802, 19.175], [2.525, 8.961, 23.51], [5.33, 8.952, 23.459], [2.844, 3.706, 21.686], [0.124, 3.717, 21.499], [8.271, 9.682, 16.786], [1.733, 5.061, 15.506], [2.526, 5.455, 23.504], [8.1, 0.207, 21.698], [6.626, 0.204, 23.086], [7.772, 8.957, 23.516], [0.668, 4.518, 19.278], [0.13, 0.208, 21.502], [4.791, 3.83, 17.487], [0.076, 1.968, 23.453], [2.849, 0.206, 21.694], [7.46, 5.106, 16.319], [5.38, 7.198, 21.501], [8.102, 7.211, 21.705], [9.67, 0.908, 15.696], [1.237, 4.066, 12.797], [4.604, -0.344, 17.37], [5.373, 3.703, 21.493], [2.52, 1.96, 23.504], [3.853, 7.146, 17.738], [5.277, 0.138, 19.3], [9.14, 9.327, 19.65], [2.731, 8.874, 18.067], [0.132, 7.222, 21.51], [1.135, 8.611, 19.055], [8.096, 3.712, 21.693], [3.964, 5.455, 21.976], [7.767, 1.957, 23.504], [9.214, 5.461, 21.989], [1.376, 3.709, 23.082], [0.498, 3.813, 14.658], [5.379, 0.199, 21.498], [1.988, 5.439, 18.153], [5.329, 5.448, 23.454], [5.117, 7.099, 19.343], [8.314, 0.22, 14.202], [5.593, 4.396, 15.865], [8.36, 5.336, 18.286], [5.325, 1.956, 23.452], [6.036, 8.21, 15.305], [9.439, 5.456, 19.941], [1.382, 7.211, 23.092], [1.376, 0.21, 23.087], [4.03, 8.918, 19.771], [3.965, 8.956, 21.981], [7.772, 5.454, 23.514], [9.209, 1.961, 21.979], [4.554, 1.973, 19.744], [0.082, 8.969, 23.473], [3.96, 1.957, 21.975], [4.762, 0.145, 14.67], [3.453, 1.798, 16.326], [0.161, 0.55, 17.541], [0.357, -0.089, 19.431], [10.199, 1.958, 13.849], [6.622, 3.705, 23.081], [7.846, 8.897, 14.958], [9.218, 8.961, 21.993], [2.85, 7.208, 21.698], [1.84, 1.851, 17.539], [7.03, 0.737, 18.824], [9.979, 4.245, 17.764], [0.026, 9.497, 15.153], [0.715, 2.348, 15.965], [5.688, 2.91, 14.592], [8.876, 9.718, 11.479], [2.556, 9.862, 15.912], [2.382, 0.288, 18.711], [7.642, 3.055, 12.26], [1.944, 7.686, 12.149], [8.421, 2.006, 16.777], [6.694, 5.512, 14.045], [9.457, 1.729, 19.73], [4.596, 0.07, 12.94], [9.248, 4.611, 14.453], [1.7, 0.269, 10.003], [6.075, 2.854, 12.921], [7.361, 3.459, 18.872], [9.084, 1.373, 12.114], [8.103, 8.798, 18.326], [6.463, 5.72, 18.99], [1.944, 8.328, 13.74], [5.16, 7.138, 13.715], [8.224, 1.968, 18.505], [4.14, 5.385, 19.915], [2.694, 6.038, 16.665]]}, "run_times": ["melt and quench of 2 cells with the learned potential PET-MAD, 64 runs (168 atoms): 2,076 to 5,942 s each on 4 vCPUs (AMD EPYC, Intel Xeon).", "r²SCAN relaxation, 127 runs (168 atoms): 163 to 1,431 s each on 16 vCPUs (AMD EPYC, Intel Xeon).", "HSE06 single point, 4 runs (168 atoms): 518 to 877 s each on 16 vCPUs (AMD EPYC, Intel Xeon)."]}